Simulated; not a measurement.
{"formula": "Ni2IrCu2Zn2", "space_group": "C2/m", "property": "electric field gradients and quadrupole couplings", "method": {"name": "r²SCAN", "program": "our DFT code", "known_error": "These runs use's own PAW data, which differ from the ground state's."}, "notes": ["The gradients are for atoms at rest. Vzz is the tensor's principal value of largest size. A coupling is the size of eQVzz/h, for the isotope's tabulated quadrupole moment Q (Stone, IAEA, INDC(NDS)-0833, 2021).", "Spin–orbit coupling is left out, which can move the gradients at and beside Ir. In our tests it moved some heavy elements' by next to nothing, and Bi's in Bi₂Se₃ by over half."], "caution": "Some of these results are doubtful; see the notes after them.", "structure": {"cell": {"a": 8.036, "b": 3.69, "c": 5.758, "beta": 98.16}, "sites": [["Ni", "4i", 0.2832, 0, 0.8563], ["Ir", "2a", 0, 0, 0], ["Cu", "4i", 0.1453, 0, 0.433], ["Zn", "4i", 0.425, 0, 0.2803]], "relaxed_in": "r²SCAN", "starting_structure": "a calculated one from the Alexandria database"}, "values": {"sites": {"Ni": {"Vzz_1e21_V_per_m2": 2.66, "asymmetry": 0.34, "isotope": "61Ni", "quadrupole_coupling_size_MHz": 10.4, "highest_NQR_line_MHz": 5.31}, "Ir": {"Vzz_1e21_V_per_m2": -9.38, "asymmetry": 0.12, "Vzz_axis": "at 70° to its shortest bond (to Ni)", "isotope": "191Ir", "quadrupole_coupling_size_MHz": 185, "highest_NQR_line_MHz": 92.8}, "Cu": {"Vzz_1e21_V_per_m2": -2.4, "asymmetry": 0.25, "isotope": "63Cu", "quadrupole_coupling_size_MHz": 12.7, "highest_NQR_line_MHz": 6.44}, "Zn": {"Vzz_1e21_V_per_m2": 3.27, "asymmetry": 0.57, "isotope": "67Zn", "quadrupole_coupling_size_MHz": 9.64, "highest_NQR_line_MHz": 2.74}}}, "ground_state": {"method": "r²SCAN", "program": "our DFT code", "energy_above_hull_meV_per_atom": 67, "magnetic_order": "none"}, "notes_on_the_results": {"notes": ["By Löwdin's projections in our DFT code, Ir's d orbitals hold 8.37 electrons, and dxy + dx²−y² − (dxz + dyz)/2 − dz² is −0.11, with z along the axis of Vzz. These counts move charge from anions to cations, so they compare only between sites with like neighbours, and to about 0.03 electron. A positive imbalance makes Vzz more positive, but uneven p orbitals, which aren't counted, often outweigh it.", "The gradient at Ir is less sure than the known error says.", "The gradient at Ni is less sure than the known error says. In our repeats of gradients over 0.3 × 10²¹ V/m² that passed our other checks, our DFT code's and VASP's sizes differed by over a quarter at 17 of 48 sites of Ni, against 4% of the sites of most other elements.", "At Ni, Cu and Zn, a coarser mesh of k-points may change the gradient by up to a quarter, or by 0.04 × 10²¹ V/m² where it is small."]}, "run_times": {"this_property": ["Our DFT code, r²SCAN single point with electric field gradients (7 atoms, 4,704 k-points): 29 s on 16 vCPUs (Intel Xeon).", "Our DFT code, r²SCAN single point with electric field gradients on a coarser k-mesh as a check (7 atoms, 2,304 k-points): 87 s on 4 vCPUs (Intel Xeon).", "Our DFT code, r²SCAN single point (7 atoms, 1,080 k-points): 25 s on 16 vCPUs (Intel Xeon).", "Together these used 20 vCPU-minutes."]}}